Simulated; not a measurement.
{"series": "Knocking Mo, kicked with any ligands of its own, off a monolayer of MoS₂, along the normal, after a modification (12 in the cell, or 8.6 per nm²)", "what_changes": "the modifier, and with it the site", "about": "These values are gathered from the members' own records, and the series may have further members that aren't given here. A pair of members is compared in the methods that have both. The methods disagree on it if two put it in opposite orders, each by more than any stated margin, and it's otherwise too close to tell if one is within that margin. Signs are counted likewise. A percentage is null where the mean size is within the margin. Agreement between methods doesn't show that they're right.", "quantities": [{"quantity": "the least kick that takes it off, in eV", "methods_and_checks": ["Molecular dynamics in r²SCAN in VASP, on few k-points, with each threshold found to within 3%. Where surfaces are compared, each has one site, chosen for its few bonds to the host, and beside a foreign atom if any is. It needn't be the easiest site. A group's atoms all get the same velocity, and the threshold for a recoil of just one of them could be quite different. A sample was searched again in other functionals. Three thresholds in r²SCAN were checked against electron-beam damage. A threshold's largest part is the energy to free an atom, which was checked by 24 elements' cohesive energies, without zero-point or spin–orbit terms. In r²SCAN those are a mean of 0.36 eV (6%) off, and the differences between elements 0.51 eV (25%), of which 94% have the right sign. The three thresholds meet the marks that were set beforehand, and those differences miss theirs, of 20%. Neither check has a surface of this sort, so it's unchecked."], "members": [{"member": "S replaced by 2 O: Mo from atom 25, with 7 bonds to O and S", "note": "MoO₃ leaves.", "r²SCAN": 14.6}, {"member": "S replaced by O: Mo from atom 16, with 6 bonds to O and S", "note": "MoO leaves. It probably has to squeeze past another atom.", "r²SCAN": 15.5}, {"member": "added Cl: MoCl₅ from atom 21, with 1 bond to S", "r²SCAN": 1.2}, {"member": "added O: MoO₅S from atom 22, with 2 bonds to O", "note": "MoO₉S₃ leaves. Its own record lists doubts.", "r²SCAN": 2.57}]}, {"quantity": "the frozen removal energy, in eV", "methods_and_checks": ["In VASP, on few k-points. The energy to take the kicked atoms far away with every atom frozen, theirs and the slab's, as single points on the r²SCAN structure. The slab and the free atoms are each neutral, and each the lowest that a few starting spins led to. The other methods start from r²SCAN's electronic states, and only rVV10 has long-range dispersion. Nothing relaxes, so it's more than a desorption energy. It can't be measured."], "members": [{"member": "S replaced by 2 O: Mo from atom 25, with 7 bonds to O and S", "r²SCAN": 15.19, "r²SCAN+rVV10": 15.51, "PBEsol": 16.43, "RPBE": 13.98, "HSE06": 15.27}, {"member": "S replaced by O: Mo from atom 16, with 6 bonds to O and S", "r²SCAN": 13.45, "r²SCAN+rVV10": 13.77, "PBEsol": 14.75, "RPBE": 12.52, "HSE06": 13.77}, {"member": "added Cl: MoCl₅ from atom 21, with 1 bond to S", "r²SCAN": 1.79, "r²SCAN+rVV10": 2.41, "PBEsol": 1.87, "RPBE": 0.7, "HSE06": 1.4}, {"member": "added O: MoO₅S from atom 22, with 2 bonds to O", "note": "Its own record lists doubts.", "r²SCAN": 6.2, "r²SCAN+rVV10": 6.59, "PBEsol": 6.02, "RPBE": 4.92, "HSE06": 6.24}], "agreement": {"margin": 0.1, "all methods": {"on_each_member's_sign": {"agree": 4, "disagree": 0}, "on_each_pair's_order": {"agree": 6, "disagree": 0}}, "r²SCAN+rVV10 against r²SCAN": {"on_each_member's_sign": {"agree": 4, "disagree": 0}, "on_each_pair's_order": {"agree": 6, "disagree": 0}, "mean_difference": 0.413, "mean_absolute_difference_as_percent_of_the_mean_size": 4.5, "mean_absolute_difference_in_changes_between_members_as_percent_of_their_mean_size": 2.0}, "PBEsol against r²SCAN": {"on_each_member's_sign": {"agree": 4, "disagree": 0}, "on_each_pair's_order": {"agree": 6, "disagree": 0}, "mean_difference": 0.61, "mean_absolute_difference_as_percent_of_the_mean_size": 7.6, "mean_absolute_difference_in_changes_between_members_as_percent_of_their_mean_size": 11.8}, "RPBE against r²SCAN": {"on_each_member's_sign": {"agree": 4, "disagree": 0}, "on_each_pair's_order": {"agree": 6, "disagree": 0}, "mean_difference": -1.13, "mean_absolute_difference_as_percent_of_the_mean_size": 12.3, "mean_absolute_difference_in_changes_between_members_as_percent_of_their_mean_size": 2.5}, "HSE06 against r²SCAN": {"on_each_member's_sign": {"agree": 4, "disagree": 0}, "on_each_pair's_order": {"agree": 6, "disagree": 0}, "mean_difference": 0.0125, "mean_absolute_difference_as_percent_of_the_mean_size": 2.3, "mean_absolute_difference_in_changes_between_members_as_percent_of_their_mean_size": 4.6}}}]}